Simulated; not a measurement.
{"formula": "LaNiSn", "space_group": "Pnma", "property": "plasma frequency and Fermi velocity", "method": {"name": "r²SCAN", "program": "The DFT code and BoltzTraP2 26.3.1", "known_error": "In our tests on 28 metals, its plasma frequencies missed the measured ones by 13% in the median and were mostly too high, most of all in the magnets Fe and FeSn, at 1.7 and 2.6 times the measured."}, "notes": ["BoltzTraP2 interpolated the bands from 899 irreducible k-points. The sums over the Fermi surface are at 300 K, without spin–orbit coupling. The plasma frequency is Drude's, unscreened. All electrons are taken to have one mean free path λ, which isn't calculated. Correlations that make electrons heavier are left out."], "values": {"plasma_frequency_eV": 2.64, "rms_fermi_velocity_1e5_m_per_s": 3.0, "resistivity_times_mean_free_path_1e-16_ohm_m2": 23.0, "lowest_plasma_frequency_eV": 2.18, "highest_plasma_frequency_eV": 2.85, "resistivity_times_mean_free_path_along_best_axis_1e-16_ohm_m2": 18.8, "resistivity_times_mean_free_path_along_worst_axis_1e-16_ohm_m2": 31.8}, "structure": {"cell": {"a": 7.856, "b": 4.747, "c": 7.216}, "sites": [["La", "4c", 0.0355, 0.25, 0.1859], ["Ni", "4c", 0.3293, 0.25, 0.9262], ["Sn", "4c", 0.1782, 0.25, 0.6045]], "relaxed_in": "r²SCAN", "starting_structure": "a calculated one from the Materials Project"}, "ground_state": {"method": "r²SCAN", "program": "dft", "energy_above_hull_meV_per_atom": 3, "magnetic_order": "none"}, "notes_on_the_results": {"notes": ["The plasma frequency is 2.85 eV along a, 2.84 along b and 2.18 along c, with a root mean square of 2.64.", "The resistivity times λ is 18.8 × 10⁻¹⁶ Ω m² along a, 22.0 along b and 31.8 along c, with a harmonic mean of 23.0."]}, "run_times": {"this_property": ["r²SCAN single point with band energies, 7 runs (12 atoms, 168 k-points): from 9 s (bands at 60 k-points) to 44 s (bands at 899 k-points) on 16 vCPUs (AMD EPYC), summing to 3.0 min.", "BoltzTraP2, band interpolation and Boltzmann transport, 4 runs (12 atoms, 6 bands): from 3 s (60 irreducible k-points) to 7 s (899 irreducible k-points) on 4 vCPUs (AMD EPYC), summing to 16 s.", "Together these used 48 vCPU-minutes."]}}